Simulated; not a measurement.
{"formula": "La5Fe2Te2", "space_group": "Cmce", "property": "magnetic ground state among collinear orders", "method": {"name": "r²SCAN+rVV10", "program": "dft", "known_error": "On metals of V to Ni other than oxides and halides in our tests, it told rightly whether a magnet has a net moment or is an antiferromagnet in 82 of 96, made strong magnets' net moments 14% too large on average, and gave moments to 13 of 22 that have no magnetic order. Its competing phases and elements may have used any of our builds. Put on one zero, their energies agreed within 0.13 meV per atom in nine of ten, but about one magnetic run in fifty ended in another state."}, "notes": ["The moments are spins alone, and a site's is that within a sphere whose radius is about 0.4 of its atom's shortest bond.", "A label such as La2 counts that element's sites, in the structure's order.", "The values with spin–orbit coupling rest on a further run, with no atom moved and the spins started along c. All the others leave it out.", "Plain r²SCAN's moments in the antiferromagnetic metals that we tested were about right where the measured ones are large, but 1 to 2 μB too high where those are about 2 μB or less. Plain r²SCAN also gives moments, small or large, to many metals that have no magnetic order.", "r²SCAN puts the magnetic metals Cr, Fe and Co too low in energy beside many of their compounds, so this crystal's energy above the hull may be too high."], "caution": "Some of these results are doubtful; see the notes after them.", "structure": {"cell": {"a": 16.272, "b": 8.175, "c": 8.155}, "sites": [["La", "4a", 0, 0, 0], ["La", "16g", 0.1228, 0.1724, 0.3287], ["Fe", "8f", 0, 0.1078, 0.6062], ["Te", "8d", 0.2088, 0, 0]], "relaxed_in": "r²SCAN+rVV10", "starting_structure": "a guess, made by putting other elements into a known structure and scaling its cell"}, "values": {"magnetic_order": "antiferromagnetic", "kind_of_order_is_decided_in_this_method": true, "net_moment_μB_per_formula_unit": 0.0, "site_moments_μB": {"La2": [0.39, -0.39, 0.11, -0.11], "Fe": [2.73, -2.73, 2.7, -2.7]}, "with_spin_orbit": {"sizes_of_spin_moments_μB": {"La": {"from": 0.0, "to": 0.39}, "Fe": 2.71}}, "without_it_on_the_same_k_points": {"sizes_of_spin_moments_μB": {"La": {"from": 0.0, "to": 0.39}, "Fe": 2.71}}, "list_of_orders": [{"order": "the ground state's order (spins opposed in none of the Fe–Fe pairs at 2.38 Å, half at 4.74 Å and half at 8.45 Å)", "energy_meV_per_magnetic_atom": -130}, {"order": "spins opposed in none of the Fe–Fe pairs at 2.38 Å, all at 4.74 Å and all at 8.45 Å", "energy_meV_per_magnetic_atom": -70}, {"order": "spins opposed in none of the Fe–Fe pairs at 2.38 Å, all at 4.74 Å and none at 8.45 Å", "energy_meV_per_magnetic_atom": -66}, {"order": "spins opposed in none of the Fe–Fe pairs at 2.38 Å, none at 4.74 Å and all at 8.45 Å", "energy_meV_per_magnetic_atom": -5.8}, {"order": "parallel spins", "energy_meV_per_magnetic_atom": 0}, {"order": "spins opposed in all of the Fe–Fe pairs at 2.38 Å, none at 4.74 Å and none at 8.45 Å", "energy_meV_per_magnetic_atom": 191}]}, "ground_state": {"method": "r²SCAN+rVV10", "program": "dft", "energy_above_hull_meV_per_atom": 154}, "notes_on_the_results": {"notes": ["By their coarse meshes of k-points, the list's energies can be several meV off.", "Another structure of this formula, one built by analogy with a form of Y₅Fe₂Te₂, in space group Cmcm, lies 49 meV per atom below the crystal.", "Spins are parallel out to 2.47 Å, and opposed in half of the Fe–Fe pairs at 4.69 Å and in half at 4.71 Å. The spins form alternating (111) layers, 1.2 to 3.1 Å apart.", "This is the lowest state found from 13 collinear starts. The list's distances and energies, per Fe, are from rougher runs with fewer k-points, on the structure relaxed from parallel spins. With the two compared states relaxed and with the full k-points, this state lies 166 meV per Fe below the state whose large Fe spins are parallel. The list leaves out further states, from +71 up.", "In its magnetic order, a distortion strains the crystal by up to 0.2% and shifts atoms by up to 0.02 Å, which is averaged out in the structure that is given."]}}